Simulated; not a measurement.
{"property": "core-level binding energies and their shifts (XPS)", "surface": "bare Ru(0001)", "species": "SiH2(NHtBu)2 (bis(tert-butylamino)silane), adsorbed whole. 1 of its H is bonded to 1 Ru of the surface.", "structure_from": "r²SCAN+rVV10 in our DFT code relaxed it, after a search with a learned potential. It's the lowest structure found in which the adsorbate stays whole, but the search also met a lower product of a reaction. In that functional it lies at -1.08 eV from the clean slab and the free adsorbate.", "series": ["Core levels after adsorption of the disubstituted silanes, SiH2X2, on bare Ru(0001), changing the group X", "Core levels after adsorption of SiH2(NHtBu)2 on the close-packed faces of bare metals, changing the metal", "Core levels after adsorption of SiH2(NHtBu)2 on the metals, nitrides and oxides that meet in selective deposition, changing the surface", "Core levels after adsorption of SiH2(NHtBu)2 on Ru(0001), changing how the surface is ended"], "slab": "The slab was cut from the bulk crystal, with 4 atomic layers. The lowest 2 are held at the bulk's places. Its pattern was then repeated in a wider cell. Here its cell has 100 Ru, Si, 22 H, 8 C and 2 N in all, on 1.57 nm², which makes 0.63 of the added species per nm².", "definition": "A binding energy is the energy that takes one electron out of that atom's core shell, with the other electrons relaxed and the nuclei held, as in the main line of an X-ray photoelectron spectrum (XPS). It counts from the Fermi level. For a shift from a gas, the clean face's work function is added. A shift is this line less the other, so that a positive one is a higher binding energy. Its initial-state part is the change in the depth of the shell's Kohn–Sham level without a hole, and its final-state part is the rest, which is negative where the hole is better screened. Satellites, multiplets and vibrations are left out.", "method": "Plane-wave PAW DFT in VASP 6.6.1, in r²SCAN, RPBE and PBEsol, all on that one structure, with a cutoff of 450 eV, real-space projectors, Gaussian smearing of 0.15 eV, a shifted 3×3 mesh, and the Coulomb kernel cut off across the vacuum. The PAW files are Ru, Si_GW, H, C and N_GW. Each energy is the difference of two self-consistent total energies, with and without the hole (ΔSCF). The hole is spherical and has no spin, and the rest of the core is frozen. The runs have no spin. The electron goes to the Fermi level. Our own classical correction, for a charge and its mirror image with the calculated dipole, takes out the repulsion of the hole's periodic images. Charges are Bader's, from critic2, and count the hole's own. They're only a rough guide to a shift, since a hole makes its atom's basin swell, and the border between two atoms of one element moves easily. So a species' gain of Bader electrons overstates what the hole draws from the slab, most of all where its atom is bonded to the surface. A bond here is a distance within about 0.4 Å of the sum of two covalent radii.", "scale": "The calculation gives only differences, so each functional is made to match one measured line of each element, which no shift depends on: Si 2p3/2 at 107.1 eV in SiH4 gas (our estimate from the 107.3 eV that Ozaki et al., 2016 give for Si 2p, which we take for the doublet's centre); N 1s at 405.52 eV in NH3 gas (as given by Jana and Herbert, 2023); C 1s at 290.84 eV in CH4 gas (as given by Wang and Chong, 2025); Ru 3d5/2 at 280 eV from the Fermi level in ruthenium (as given by the X-Ray Data Booklet).", "known_errors": "Our lab check was on faces of metals, clean and with atoms or small molecules. r²SCAN missed 19 measured shifts of the substrate's own top atoms by 0.07 eV on average, or 20% of their mean size (RPBE by 0.06 eV and PBEsol by 0.06 eV), and by 0.1 at most, and had the right sign in 15 of the 15 of 0.2 eV or more. It missed 34 binding energies by 0.20 eV on average, or 0.05% (RPBE by 0.26 eV and PBEsol by 0.27 eV), and by 0.7 at most. In a change of those from one species or surface to another it missed by 0.29 eV, or 23% of the changes' mean size. That met our own marks. It had no case like this one, with such a species on this sort of substrate, so these values' errors may be larger. On the molecules by which we chose the PAW files, r²SCAN's shifts differed on average from those of all-electron PySCF, whose whole core relaxes, by 0.18 eV for Si (7%; 6 molecules; 0.11 eV in the final-state part alone), 0.04 eV for N (1%; 8 molecules; 0.02 eV in the final-state part alone), 0.05 eV for C (1%; 10 molecules; 0.03 eV in the final-state part alone) and 0.34 eV for Ru (5%; 3 molecules; 0.07 eV in the final-state part alone). In tests on Al, Cu or Ru, a line moved by 0.02 eV on average and 0.07 at most with the holes twice as far apart, at the same coverage (6 holes, in PBEsol); by 0.01 eV on average and 0.02 at most with a finer k-mesh (6 holes, in PBEsol); by 0.04 eV on average and 0.14 at most with a cutoff of 600 eV and exact projectors (6 holes, in r²SCAN). At the top of a tall species the holes' distance moved one by 0.11 eV. No thicker slab of a metal was tested. No shift of a surface species from a free molecule was checked against measurements, and such a one also has the error of the face's vacuum level. The lines are for this coverage, and include the field of the species in the other cells. In three PBEsol tests outside metals, a quarter of the coverage moved a line by 0.14 to 0.37 eV, or 14 to 27% of the species' change to the vacuum level. A line also depends on its structure: bonds 0.02 Å shorter moved one molecule's Hf 4f by 0.22 eV.", "substrate": {"about": "Its own lines are of a hole in a supercell of 96 atoms of the bulk crystal, at the slab's calculated lattice. The scales' crystals have lattices of their own, so even a pure metal's line can differ a little from the one that sets its scale.", "binding_energy_eV": {"Ru 3d5/2": {"r²SCAN": 279.99, "RPBE": 280.0, "PBEsol": 279.99}}, "clean_face's_work_function_eV": {"r²SCAN": 5.05, "RPBE": 4.87, "PBEsol": 5.17}, "work_function_with_the_species_in_r²SCAN_eV": 4.23}, "lines": [{"line": "Si 2p3/2", "atom": "Si1", "which_is": "Si in SiH2(NHtBu)2, bonded to 2 H and 2 N", "atoms_like_it_with_itself": 1, "bond_lengths_ang": {"H": [1.48, 1.49], "N": [1.72, 1.73]}, "height_over_the_clean_face's_outermost_heavy_atom_ang": 4.9, "binding_energy_eV": {"r²SCAN": 101.08, "RPBE": 101.06, "PBEsol": 100.89}, "shifts": [{"from": "free SiH2(NHtBu)2's Si bonded to 2 H and 2 N", "eV": {"r²SCAN": -0.14, "RPBE": -0.24, "PBEsol": -0.15}, "initial-state_part_in_r²SCAN_eV": 1.19, "final-state_part_in_r²SCAN_eV": -1.33}], "in_r²SCAN": {"bader_charge_without_and_with_the_hole_e": [2.87, 2.42], "species'_gain_of_bader_electrons_with_the_hole": 0.34, "correction_for_the_hole's_images_already_included_eV": -0.18}}, {"line": "N 1s", "atom": "N2", "which_is": "N in SiH2(NHtBu)2, bonded to H, C and Si", "atoms_like_it_with_itself": 2, "bond_lengths_ang": {"H": [1.01], "C": [1.47], "Si": [1.73]}, "height_over_the_clean_face's_outermost_heavy_atom_ang": 3.9, "binding_energy_eV": {"r²SCAN": 398.07, "RPBE": 398.08, "PBEsol": 398.04}, "shifts": [{"from": "free SiH2(NHtBu)2's N bonded to H, C and Si", "eV": {"r²SCAN": -0.44, "RPBE": -0.54, "PBEsol": -0.45}, "initial-state_part_in_r²SCAN_eV": 1.2, "final-state_part_in_r²SCAN_eV": -1.64}], "in_r²SCAN": {"bader_charge_without_and_with_the_hole_e": [-1.59, -1.38], "species'_gain_of_bader_electrons_with_the_hole": 0.33, "range_of_the_like_atoms'_initial-state_shifts_from_this_one_eV": [0.0, 0.1], "correction_for_the_hole's_images_already_included_eV": -0.12}}, {"line": "C 1s", "atom": "C3", "which_is": "C in SiH2(NHtBu)2, bonded to N and 3 C", "atoms_like_it_with_itself": 2, "bond_lengths_ang": {"N": [1.47], "C": [1.53, 1.53, 1.54]}, "height_over_the_clean_face's_outermost_heavy_atom_ang": 4.2, "binding_energy_eV": {"r²SCAN": 285.96, "RPBE": 285.96, "PBEsol": 285.93}, "shifts": [{"from": "free SiH2(NHtBu)2's C bonded to N and 3 C", "eV": {"r²SCAN": -0.4, "RPBE": -0.51, "PBEsol": -0.41}, "initial-state_part_in_r²SCAN_eV": 1.19, "final-state_part_in_r²SCAN_eV": -1.59}], "in_r²SCAN": {"bader_charge_without_and_with_the_hole_e": [0.43, -0.68], "species'_gain_of_bader_electrons_with_the_hole": 0.31, "range_of_the_like_atoms'_initial-state_shifts_from_this_one_eV": [0.0, 0.21], "correction_for_the_hole's_images_already_included_eV": -0.14}}, {"line": "C 1s", "atom": "C4", "which_is": "C in SiH2(NHtBu)2, bonded to 3 H and C", "atoms_like_it_with_itself": 6, "bond_lengths_ang": {"H": [1.09, 1.09, 1.09], "C": [1.53]}, "height_over_the_clean_face's_outermost_heavy_atom_ang": 4.1, "binding_energy_eV": {"r²SCAN": 284.71, "RPBE": 284.74, "PBEsol": 284.61}, "shifts": [{"from": "free SiH2(NHtBu)2's C bonded to 3 H and C", "eV": {"r²SCAN": -0.4, "RPBE": -0.51, "PBEsol": -0.4}, "initial-state_part_in_r²SCAN_eV": 1.15, "final-state_part_in_r²SCAN_eV": -1.55}], "in_r²SCAN": {"bader_charge_without_and_with_the_hole_e": [0.08, -1.09], "species'_gain_of_bader_electrons_with_the_hole": 0.34, "range_of_the_like_atoms'_initial-state_shifts_from_this_one_eV": [-0.16, 0.46], "correction_for_the_hole's_images_already_included_eV": -0.1}}, {"line": "Ru 3d5/2", "atom": "Ru5", "which_is": "surface Ru bonded to H and 9 Ru", "atoms_like_it_with_itself": 1, "bond_lengths_ang": {"H": [2.05], "Ru": "2.59 to 2.74"}, "height_over_the_clean_face's_outermost_heavy_atom_ang": 0.0, "binding_energy_eV": {"r²SCAN": 279.65, "RPBE": 279.65, "PBEsol": 279.69}, "shifts": [{"from": "the substrate's own line", "eV": {"r²SCAN": -0.34, "RPBE": -0.34, "PBEsol": -0.3}, "initial-state_part_in_r²SCAN_eV": -0.28, "final-state_part_in_r²SCAN_eV": -0.06}], "in_r²SCAN": {"bader_charge_without_and_with_the_hole_e": [0.0, -0.27], "correction_for_the_hole's_images_already_included_eV": 0.0}}], "agreement_of_the_functionals": {"shifts_whose_sign_they_agree_on": 5, "shifts_whose_sign_they_disagree_on": 0, "their_mean_span": "0.09 eV, or 26% of the shifts' mean size"}, "clean_face's_top_atoms'_binding_energies_in_r²SCAN_eV": ["Ru bonded to 9 Ru, 0.0 Å deep: 279.65", "Ru bonded to 12 Ru, 2.0 Å deep: 280.16"], "structure": {"about": "In Å, with z along the outward normal. The atoms with lines are numbered, and the rest of the species and the slab's nearest atoms follow.", "cell_ang": [[13.485, 0.0, 0.0], [-6.743, 11.678, 0.0], [0.0, 0.0, 23.0]], "atoms": ["Si1 0.00 0.00 0.00", "N2 0.67 1.21 -1.04", "C3 1.85 2.04 -0.75", "C4 0.89 -3.91 -0.77", "Ru5 2.19 -2.30 -4.87", "H 0.16 0.33 1.44", "H -1.43 -0.02 -0.40", "C 1.57 3.04 0.38", "C 3.03 1.14 -0.38", "C 2.20 2.84 -2.01", "H 2.44 3.68 0.57", "H 0.72 3.67 0.12", "H 1.33 2.51 1.30", "H 3.28 0.47 -1.20", "H 3.91 1.75 -0.16", "H 2.81 0.54 0.50", "H 3.09 3.46 -1.87", "H 1.36 3.48 -2.30", "H 2.42 2.10 -2.81", "H -0.02 1.71 -1.59", "C 0.78 -2.46 -1.24", "C -0.47 -2.29 -2.09", "C 2.03 -2.10 -2.07", "N 0.68 -1.57 -0.09", "H 1.77 -4.05 -0.15", "H 0.00 -4.19 -0.20", "H 0.97 -4.59 -1.63", "H -1.38 -2.51 -1.53", "H -0.56 -1.27 -2.48", "H -0.43 -3.04 -2.92", "H 2.95 -2.19 -1.48", "H 1.96 -1.08 -2.44", "H 2.14 -2.85 -2.90", "H 1.28 -1.86 0.68", "Ru -0.54 -2.30 -4.87", "Ru 2.17 2.37 -4.87", "Ru 3.52 -1.52 -6.95", "Ru 2.17 -3.86 -6.95", "Ru 0.82 -1.51 -6.94", "Ru 4.89 -2.30 -4.90", "Ru 3.53 -4.65 -4.91", "Ru 3.55 0.04 -4.91", "Ru 0.83 -4.68 -4.91", "Ru 0.81 0.07 -4.91", "Ru 0.81 4.73 -4.91", "Ru -1.89 -4.66 -4.91", "Ru -1.89 0.06 -4.91", "Ru 4.89 2.37 -4.91", "Ru -3.21 -6.95 -4.91", "Ru -0.55 2.37 -4.91", "Ru -3.25 -2.30 -4.91"]}, "run_times": ["the ground state of a slab in VASP, in PBEsol and then RPBE and then r²SCAN (133 atoms): 5,376 s on 16 vCPUs (AMD EPYC).", "a core hole of a slab in VASP, in PBEsol and then RPBE and then r²SCAN, 5 runs (133 atoms): 5,037 to 6,384 s each on 16 vCPUs (AMD EPYC)."]}